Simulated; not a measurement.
{"formula": "Sr2AlVO6", "space_group": "Fm-3m", "property": "orbital make-up of the electronic states", "method": {"name": "r²SCAN, with Löwdin's projections of the states", "program": "our DFT code", "known_error": "In our tests on 61 crystals, our DFT code and VASP agreed within 0.05 eV on a centre and 1 point on a share nine times in ten, but another choice of orbitals often changes a share by 10 to 60% of itself, and typically moves a centre by 0.1 eV, or by 0.3 for an early metal's d and 0.7 for a metal's p."}, "notes": ["Our DFT code projects the states on free atoms' orbitals, made orthogonal by Löwdin's method, and our own script averages over energy, so counts and shares are approximate.", "A shell's centre is the mean energy of the middle 80% of its filled states, over all its element's atoms, and its marks are the means around their 10% and 90% points. Its count includes its share of the bonds, so a formally empty shell has one too.", "What a shell has below the lowest energy that is counted, as in the 2s bands of N, O and F, is left out, so its count can be short.", "Energies are from the valence-band top, and states are counted down to −12 eV. A shell may have gaps between its marks, so its centre is a mean and needn't be a level. Weight in a distant band can pull a mark far out, and the centre too.", "The shares of the highest filled and the lowest empty state are means over any states that are degenerate with them. Those within 0.3 eV can differ, since a flatter band nearby can outweigh that state.", "The rest of the states lies in shells that aren't named, such as most elements' outer s, or in no orbital, as between the atoms. Most metals' empty p shells aren't projected on, so their neighbours' counts and shares take in part of that weight.", "The empty d shell of Sr is projected on for the shares, and not for the counts.", "The d shell of Sr is wide enough to take in part of the neighbours' states, so its weight in the filled states can be too high.", "The remaining notes are on the crystal's structure and ground state.", "The gap in r²SCAN is typically 20 to 30% too narrow, by our tests."], "structure": {"cell": {"a": 7.591}, "sites": [["Sr", "8c", 0.25, 0.25, 0.25], ["Al", "4a", 0, 0, 0], ["V", "4b", 0.5, 0.5, 0.5], ["O", "24e", 0.252, 0, 0]], "relaxed_in": "r²SCAN", "starting_structure": "a calculated one from the Open Quantum Materials Database"}, "values": {"filled_shells": {"Al 3p": {"electrons_per_atom": 0.6, "centre_eV": -4.29, "lower_mark_eV": -5.1, "upper_mark_eV": -1.7}, "V 3d": {"electrons_per_atom": 2.9, "centre_eV": -4.02, "lower_mark_eV": -5.4, "upper_mark_eV": -2.4}, "O 2p": {"electrons_per_atom": 5.1, "centre_eV": -2.53, "lower_mark_eV": -4.9, "upper_mark_eV": -0.7}}, "shares_within_0.3_eV_of_the_valence_band_top_percent": {"O 2p": 98, "Sr 4d": 2, "the rest": 1}, "shares_within_0.3_eV_of_the_conduction_band_bottom_percent": {"V 3d": 75, "O 2p": 18, "Sr 4d": 3, "the rest": 3}, "shares_of_the_highest_filled_state_percent": {"O 2p": 99, "the rest": 1}, "shares_of_the_lowest_empty_state_percent": {"V 3d": 82, "O 2p": 11, "Sr 4d": 5, "the rest": 2}}, "ground_state": {"method": "r²SCAN", "program": "our DFT code", "energy_above_hull_meV_per_atom": 78, "magnetic_order": "none"}, "run_times": {"this_property": ["Our DFT code, r²SCAN single point with density of states, 2 runs (10 atoms, 6×6×6 k-mesh, 13×13×13 k-mesh for the density of states): 13 to 14 s each on 4 vCPUs (AMD EPYC).", "Of these, the runs added for the analysis of the shells (methods run: r²SCAN) used 56 vCPU-seconds.", "Of these, the runs added for the analysis of the band edges (methods run: r²SCAN) used 52 vCPU-seconds.", "A calculation may also rest on runs that weren't added for it."]}}